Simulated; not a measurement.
{"formula": "KCoCl3", "space_group": "P6_3/mmc", "property": "orbital make-up of the electronic states", "method": {"name": "r²SCAN+U (U = 2.3 eV on Co), with Löwdin's projections of the states", "program": "our DFT code", "known_error": "In our tests on eleven compounds of Cr to Ni, VASP's U, which acts on other orbitals than our DFT code's, gave the d states 1 to 9 points more of the valence edge, in one made the lowest empty state another band's, and moved the d states' centre up by up to 0.4 eV and the anion's p down by up to 0.6 in the five where those were compared, while another choice of orbitals often changes a share by 10 to 60% of itself."}, "notes": ["Our DFT code projects the states on free atoms' orbitals, made orthogonal by Löwdin's method, and our own script averages over energy, so counts and shares are approximate.", "A shell's centre is the mean energy of the middle 80% of its filled states, over all its element's atoms, and its marks are the means around their 10% and 90% points. Its count includes its share of the bonds, so a formally empty shell has one too.", "Energies are from the valence-band top, and states are counted down to −12 eV, or −17 for K 3p and Cl 3p. A shell may have gaps between its marks, so its centre is a mean and needn't be a level. Weight in a distant band can pull a mark far out, and the centre too.", "The U lowers the filled states of the shell that it acts on and raises the empty ones, so these figures depend on its size.", "The shares of the highest filled and the lowest empty state are means over any states that are degenerate with them. Those within 0.3 eV can differ, since a flatter band nearby can outweigh that state.", "The rest of the states lies in shells that aren't named, such as most elements' outer s, or in no orbital, as between the atoms. Most metals' empty p shells aren't projected on, so their neighbours' counts and shares take in part of that weight.", "The remaining notes are on the crystal's structure and ground state.", "In our tests on five chlorides and bromides, the gap in r²SCAN with a U was up to 1.5 eV too narrow.", "r²SCAN+U can choose the wrong magnetic order, or give one to a crystal that really has none."], "caution": "The crystal's structure or ground state is in some doubt; see the notes after the results.", "values": {"filled_shells": {"K 3p": {"electrons_per_atom": 6.0, "centre_eV": -12.23, "lower_mark_eV": -12.3, "upper_mark_eV": -12.2}, "Co 3d": {"electrons_per_atom": 7.2, "centre_eV": -3.01, "lower_mark_eV": -4.9, "upper_mark_eV": -0.5}, "Cl 3p": {"electrons_per_atom": 5.7, "centre_eV": -1.95, "lower_mark_eV": -3.9, "upper_mark_eV": -0.5}}, "shares_within_0.3_eV_of_the_valence_band_top_percent": {"Cl 3p": 70, "Co 3d": 29, "the rest": 1}, "shares_within_0.3_eV_of_the_conduction_band_bottom_percent": {"Co 3d": 93, "Cl 3p": 4, "the rest": 2}, "shares_of_the_highest_filled_state_percent": {"Cl 3p": 67, "Co 3d": 32, "the rest": 1}, "shares_of_the_lowest_empty_state_percent": {"Co 3d": 94, "Cl 3p": 3, "the rest": 3}}, "structure": {"cell": {"a": 6.929, "c": 5.931}, "sites": [["K", "2c", "1/3", "2/3", 0.25], ["Co", "2a", 0, 0, 0], ["Cl", "6h", 0.8375, 0.675, 0.25]], "relaxed_in": "r²SCAN+U (U = 2.3 eV on Co)", "starting_structure": "a calculated one from the Open Quantum Materials Database"}, "ground_state": {"method": "r²SCAN+U", "program": "our DFT code", "energy_above_hull_meV_per_atom": 22, "magnetic_order": "antiferromagnetic"}, "notes_on_the_results": {"notes": ["The highest energy at which K 3p holds most of the states is −12.15 eV, and the next band begins 6.85 eV above that.", "The remaining notes are on the crystal's structure and ground state.", "Another structure of this formula, one built by analogy with a form of KMnCl₃, in space group Pnma, lies 22 meV per atom below the crystal.", "The electrons with a U may settle in several states, and this is the lowest that a search found in this cell."]}, "run_times": {"this_property": ["Our DFT code, r²SCAN+U single point with density of states (20 atoms, 60 k-points, 400-point k-mesh for the density of states, spin-polarised): 57 s on 16 vCPUs (Intel Xeon)."]}}